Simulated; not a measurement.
{"formula": "MgNb2Ni9", "space_group": "P4/mmm", "property": "plasma frequency and Fermi velocity", "method": {"name": "r²SCAN", "program": "The DFT code and BoltzTraP2 26.3.1", "known_error": "In our tests on 28 metals, its plasma frequencies missed the measured ones by 13% in the median and were mostly too high, most of all in the magnets Fe and FeSn, at 1.7 and 2.6 times the measured."}, "notes": ["BoltzTraP2 interpolated the bands from 889 irreducible k-points. The sums over the Fermi surface are at 300 K, without spin–orbit coupling. The plasma frequency is Drude's, unscreened. All electrons are taken to have one mean free path λ, which isn't calculated. Correlations that make electrons heavier are left out."], "values": {"plasma_frequency_eV": 2.16, "rms_fermi_velocity_1e5_m_per_s": 3.33, "resistivity_times_mean_free_path_1e-16_ohm_m2": 44.7, "lowest_plasma_frequency_eV": 1.71, "highest_plasma_frequency_eV": 2.36, "resistivity_times_mean_free_path_along_best_axis_1e-16_ohm_m2": 38.2, "resistivity_times_mean_free_path_along_worst_axis_1e-16_ohm_m2": 68.0}, "structure": {"cell": {"a": 3.635, "c": 10.826}, "sites": [["Mg", "1a", 0, 0, 0], ["Nb", "2g", 0, 0, 0.3267], ["Ni", "1c", 0.5, 0.5, 0], ["Ni", "2e", 0, 0.5, 0.5], ["Ni", "2h", 0.5, 0.5, 0.336], ["Ni", "4i", 0, 0.5, 0.1691]], "relaxed_in": "r²SCAN", "starting_structure": "a calculated one from the Alexandria database"}, "ground_state": {"method": "r²SCAN", "program": "dft", "energy_above_hull_meV_per_atom": 15, "magnetic_order": "none"}, "notes_on_the_results": {"notes": ["The plasma frequency is 2.36 eV in the ab plane and 1.71 along c, with a root mean square of 2.16. On their own k-mesh, these sums have 0.19 states per eV and atom at the Fermi level.", "The resistivity times λ is 38.2 × 10⁻¹⁶ Ω m² in the ab plane and 68.0 along c, with a harmonic mean of 44.7."]}, "run_times": {"this_property": ["r²SCAN single point with band energies (12 atoms, 324 k-points, bands at 60 k-points): 22 s on 4 vCPUs (AMD EPYC).", "r²SCAN single point with band energies, 7 runs (12 atoms, 324 k-points): from 11 s (bands at 140 k-points) to 19 s (bands at 320 k-points) on 16 vCPUs (AMD EPYC), summing to 1.7 min.", "BoltzTraP2, band interpolation and Boltzmann transport, 4 runs (12 atoms, 8 bands): from 4 s (60 irreducible k-points) to 11 s (889 irreducible k-points) on 4 vCPUs (AMD EPYC), summing to 26 s.", "Together these used 30 vCPU-minutes."]}}